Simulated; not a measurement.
{"film": "NiAl", "face": "NiAl(110)", "precursor": "Ni(CH2CHCH2)2", "co_reactants": ["Al(CH3)2Cl", "H2"], "about": "A calculated cycle of thermal atomic layer deposition (ALD), in growth on one face of the film itself, so it says nothing of nucleation on another material. Its values are calculated, and use a measurement only where they say so. The precursor and the process may never have been tried, and volatility wasn't calculated. * marks an adsorbed species, (g) a gas and (s) a solid. Formulas show which atoms are joined, and no multiple bonds.", "caveat": "In rev-vdW-DF2's tests of this slab with Cl, CO and an adatom, a finer k-mesh than the energies' moved an energy of adsorption by up to 0.02 eV (1.2%), a wider cell (where the site was the same) by 0.01 eV (1.1%), and more held layers by 0.04 eV (2.9%), where the percentages are of those energies' mean size.", "series": ["Thermal ALD on NiAl(110) with Al(CH3)2Cl and then H2, in which the metal's precursor changes", "Thermal ALD on NiAl(110) from Ni(CH2CHCH2)2, in which the co-reactant changes", "Thermal ALD from Ni(CH2CHCH2)2 and Al(CH3)2Cl and then H2, in which the film or its face changes"], "conditions": "Ni(CH2CHCH2)2 at 10 Pa for 2 s, then Al(CH3)2Cl at 100 Pa for 10 s, then H2 at 100 Pa for 10 s, each followed by 5 s in vacuum. Single Al(CH3)2Cl units are in equilibrium with larger molecules, which are taken to land as such units with no barrier.", "method": {"slab": "The slab was cut from the crystal at rev-vdW-DF2's lattice (a = 2.881 Å), and is 6.2 Å thick, with its lowest 50% of atoms held and Al and Ni outermost. In rev-vdW-DF2 it had the lowest surface energy of 8 endings of 5 low-index faces that aren't polar, each in its smallest cell, at chemical potentials midway between those of the film's equilibria with its two neighbouring solids.", "dft": "Plane-wave PAW DFT in our DFT code. Each adsorbed fragment and each step was calculated alone on a slab about 11 to 14 Å wide. Learned potentials proposed poses and paths, and rev-vdW-DF2 gave the structures and the adsorbates' harmonic vibrations. r²SCAN+rVV10, optB88-vdW and RPBE are single points on those. optB88-vdW is close kin to rev-vdW-DF2, so their agreement shows little. RPBE has no dispersion, and can leave a molecule unbound on those structures, which acts as a false barrier to its landing, so its kinetics means little for bulky precursors.", "network": "The steps were listed by rule: the loss of each ligand, the scissions of small fragments, chosen transfers of H and of ligands, and the ways to volatile products. A step outside that list may be faster. A metal complex or silane that any of our cycles doses is taken only in the pose in which it lands, even where a step makes it on the face. Some have a form that is lower by 0.2 to about 2 eV, so such a step can be far too slow. A larger ligand breaks down only by the one or two routes that a rough search with the learned potential PET-MAD found easiest, and takes H in one order. That choice matters: for one Ru precursor, adding other cycles' carbon fragments cut the growth 7 to 600 times, and the precursor's own deposition thousands of times. The co-reactant by itself runs on all this cycle's steps, which depend on the precursor's ligands, so its own deposit, and whether growth counts as self-limited, can differ greatly between cycles on one face.", "rates": "Harmonic transition-state theory, on the adsorbates' own modes less a saddle's lowest, with those under 50 cm⁻¹ raised to that, and ideal gases with their full entropy. There's no tunnelling, and equivalent paths count once. Diffusion and a molecule's landing in its adsorbed state are assumed to have no barrier. An atom joins or leaves a solid, with no barrier, as a bare adatom. On a flat face a lone one usually lies well above the solid, so the last ligand may leave more easily at a real step or island. A metal atom can also do so with one of the face's O, as at a kink, and in a further run with one halogen. Either can give etching, which may or may not be real. Where DFT's layers of a compound film's own elements, or of Al or Zn, gather into islands, atoms also pass straight between those and the solids, which can speed etching as well as growth, though a step's values are a lone adatom's. Other atoms first have to leave theirs.", "simulation": "Our own mean-field rate equations, with 15 sites a nm² and nothing fitted to measurements, ran from the clean face for up to 100 cycles. Residues can go on building up for thousands, so even a growth that isn't marked as still changing may later fall, or stop. By-products never return, one with a metal, Si or B but no C or H leaves no faster than its vapour pressure in that functional allows (where it isn't also a reactant, and the calculated solids and 100 Pa of O2 can make it up; RPBE's is often many powers of ten above the others', and can give false etching), and the face keeps its structure. In a cycle, residues stay on top and block the face, and a solid that their chemical potentials favour is only noted. The precursor was also run by itself, on the steps that all its cycles on this face share, and once more with its metal's carbides, nitrides, oxides and phosphides free to grow and one atomic layer of the film within reach. Any carbon of its own can also become graphite, with no barrier, in a third such run, and in no other. In those three its own O, and its N except on a nitride, are crowded as its other fragments are. No other solid has a surface of its own, so the model can miss the growth of an oxide that ends a real window. The cycles ended sooner only where they repeated exactly, or were very slow to integrate. Any others are marked as still changing if their deposit varied by over 5% plus 0.005 atoms a nm² in the last 30, unless they swing. A swing's mean can depend on the time steps. The metal and each calculated compound of the film's two elements can grow, with no barrier to nucleation or to mixing, though a bare metal atom reaches a compound only through its pure solid, and one atomic layer of the earlier film can react in each cycle, or in the whole of a reactant's run by itself. Many windows rest on that depth. Bare foreign adatoms that are under 1e-20 a site name no solid, unless the face also holds islands of them, or bare carbon chains.", "crowding": "A fragment's binding weakens as in DFT's layers of it, or of one with the same two or more atoms other than H, and steeply beyond the densest, which a small cell can make too sharp for a large ligand. Any other, and NH3, is raised by the layer's spreading pressure times its van der Waals footprint, and if it's volatile by at most its binding. Any attraction in DFT's layers is left out, unless single atoms gather into islands. A gas with a calculated vapour pressure counts as volatile above 1e-4 Pa, a sharp switch that can itself start or stop the growth. Only this cycle's own layers lend their curves, so another cycle on this face may crowd the same fragment differently. A molecule that may lie on top of the layer takes almost no room, so one that evaporates slowly can pile up past a layer. A metal complex's saddle is raised as its reactants are, and any other by the mean of its two sides. There are no hydrogen bonds between unlike species, so NH3 and H2O are hindered too much. In 5678 of our rev-vdW-DF2 calculations of a fragment or a saddle in a layer of another, made after this rule was chosen, the mean rise was 0.52 eV, and 0.80 eV by this rule, whose mean error was 0.50 eV (77% of the rises' mean size). 40% of those layers were of O, CO, Cl or F, and 75% on pure metals. A full layer can jam, since a step's products need their whole size in it, which can give a false lack of growth. Growth can be very sensitive to those sizes: making one residue 7% smaller cut one cycle's a hundredfold, and giving fragments that differ only in H their own sizes, in place of one, moved some onsets by over 200 K, in several functionals alike. The model also assumes that H crowds only H, that bare metal atoms crowd only each other, that a co-reactant's own O, N, halogen, Si, B, Al or Zn species crowd only each other (but for O beside a halide or oxide precursor), and that all the rest crowd each other. In DFT's layers those groups do crowd each other. The assumption stands in for a real layer's defects and for reactions on top of it, so the groups' amounts can add up to more than a real face holds. One further run has a single group. Where a layer was calculated in two cells, and its lone fragment binds more strongly in the wider one than in the narrower, that gain is left out, as is any smaller repulsion."}, "checks_against_measurements": ["This model missed our pass mark against published processes (70% of each outcome right, and temperatures within 50 K, better than guessing their median and 75% in order). So did an earlier version, whose cases guided its changes. It ran at its own doses, on flat faces, and is fitted to no case, but wasn't built blind to any. Growth counted, self-limited or not, at any temperature that the paper tried, unless one foreign solid stayed favoured. The figures are rev-vdW-DF2's. Its new cases are too few for a pass. Of 6 processes that grew the metal, it grew it in 3, but all of those are just old cases with one more dose. In 6 that grew an oxide or a nitride, it grew no metal, but nothing else either. For 7 precursors, its temperatures of decomposition were a mean 219 K from the published ones (42% of the absolute temperature; +162 K with its sign), or 120 K (23%; +40 K) if their carbon can become graphite, against 85 K for guessing their median. Many of the published ones are only upper bounds, and one is disputed. On the old cases, which are no test of the changes, it grew the metal in 19 of the 24 that did (RPBE in 4, and rev-vdW-DF2 in 2 if every adsorbate crowds every other), and wrongly in 3 of the 11 that didn't. It was off by 78 K (16%; +58 K) in 18 lowest reported temperatures of growth, against 47 K for guessing, and by 267 K (50%; +255 K) in 8 of decomposition, or 126 K (24%; +37 K) with graphite, against 86 K. Temperatures outside 50 to 650 °C count as those ends, and without graphite 9 of the 15 precursors didn't decompose below 650 °C. Most of the processes that grew the metal burn the ligands of Ru, Rh or Ir, and none confirms the model's growth from a chloride, or of a silicide or an aluminide.", "Against the tabulated enthalpies of 26 whole reactions of 12 precursors (halides, carbonyls and RuO₄), for each molecule of precursor, the mean absolute error was 1.57 eV (47% of the mean size) in rev-vdW-DF2, 1.59 (47%) in r²SCAN+rVV10, 1.94 (57%) in optB88-vdW and 1.76 (52%) in RPBE. Every one was too far uphill in every method, so the methods' spread doesn't show this error. VASP repeated three of them in all but RPBE, and was a further 0.05 to 0.36 eV uphill (2% to 13% of the error). In rev-vdW-DF2, 93 differences between them of over 0.3 eV (5.1 on average) were 15% off, and 95% had the right sign. So rev-vdW-DF2 missed our pass mark (0.5 eV and 15%). For 3 that burn two precursors' ligands, the mean absolute error was 5.53 eV (8.9% of the mean size) in rev-vdW-DF2, 4.46 (7.1%) in r²SCAN+rVV10, 5.67 (9.1%) in optB88-vdW and 4.88 (7.8%) in RPBE. So rev-vdW-DF2 missed our pass mark (the same).", "Against 15 barriers of small molecules on Ru, Rh, Ir and NiAl, derived from measurements (three are those of functionals that match molecular beams, one of them RPBE), the mean absolute error was 0.41 eV (46% of the mean size) in rev-vdW-DF2, 0.50 (55%) in r²SCAN+rVV10, 0.35 (39%) in optB88-vdW and 0.16 (18%) in RPBE. On average rev-vdW-DF2 put the 7 from the gas 0.56 eV (77%) too low, the 5 splittings on the surface 0.29 eV (31%) too low and the 3 recombinations 0.28 eV (22%) too high. In rev-vdW-DF2, 29 differences between them of over 0.2 eV (0.87 on average) were 58% off, and 86% had the right sign. So rev-vdW-DF2 missed our pass mark (0.2 eV and 25%, with differences under 50% off and 85% right in sign). RPBE met it. Trends between faces are barely tested. No measured case had a halogen, a precursor or a large ligand, or was on Mo or a silicide.", "Against 9 binding energies of H, O and small molecules on Ru, Rh and Ir, derived from measurements, the mean absolute error was 0.33 eV (29% of the mean size) in rev-vdW-DF2, 0.49 (43%) in r²SCAN+rVV10, 0.33 (29%) in optB88-vdW and 0.29 (25%) in RPBE. In rev-vdW-DF2, all of them were too strong. RPBE's error is mostly that of NH₃ and two alkanes, which it binds too weakly or not at all. In rev-vdW-DF2, 7 differences between them of over 0.2 eV (0.61 on average) were 25% off, and 100% had the right sign. So rev-vdW-DF2 missed our pass mark (0.2 eV and 25%, with differences under 50% off and 85% right in sign). Trends between faces are barely tested. No measured case had a halogen, a precursor or a large ligand, or was on Mo or a compound."], "this_network": {"fragments": 60, "steps": {"with a saddle": 83, "with no saddle on their lowest proposed path": 4, "dropped, since a fragment of theirs falls apart by itself": 1}, "layers": 12}, "how_steps_are_given": "Each functional's list is the reaction energy and the barrier (electronic, in eV), and log10 of the rate constant per second at 200, 300 and 400 °C. All are for the bare face, and count from reactants that lie apart, so crowding changes them. A rate is the constant times each reactant's coverage, and a landing's is for one site at its dose's pressure. The bonds and the prefactor are rev-vdW-DF2's, and the prefactor goes with the electronic barrier at 300 °C. The lists of fastest steps rank only scissions, chosen transfers and desorption, and not additions or most other reverse steps, which may be faster.", "cycle": {"simulation": "rev-vdW-DF2's at 275 °C", "outcome": "self-limited growth, off the film's composition, with solid C favoured", "its last cycle's balance for each Ni atom, to two figures, without traces but with side reactions, which an endless supply of gas can make huge": "Ni(CH2CHCH2)2(g) + 37 Al(CH3)2Cl(g) → 0.44 Ni2Al3(s) + 0.012 Ni3Al4(s) + 0.081 NiAl3(s) + 17 Al(CH3)3(g) + 0.34 AlH(CH3)2(g) + 18 Al(CH3)Cl2(g) + 0.082 AlCl3(g) + 0.11 CH3CHCH2(g) + 1.7 C2H4(g) + 3.6 C2H2(g) + 5 H2(g) + 0.17 CH4(g)", "route": "One closed route along that cycle's net flows, for one unit of Ni2Al3. Others run beside it, so its net reaction needn't be the balance. On balance this route takes up no H2.", "net": {"reaction": "2 Ni(CH2CHCH2)2(g) + 6 Al(CH3)2Cl(g) → Ni2Al3(s) + 3 Al(CH3)Cl2(g) + 21/2 C2H2(g) + 13 H2(g)", "electronic energy, and free energy at 200, 300 and 400 °C with each gas at 1 bar, in eV": {"rev-vdW-DF2": [24.07, 10.28, 8.01, 5.7], "r²SCAN+rVV10": [26.28, 12.48, 10.22, 7.91], "optB88-vdW": [23.84, 10.05, 7.78, 5.47], "RPBE": [23.37, 9.57, 7.31, 5.0]}, "agreement": "The functionals agree on the sign at 300 °C, where they differ by up to 2.91 eV, or 35% of its mean size.", "by_other_methods": {"about": "Enthalpy at 298 K, partly from measurement. The gases and the solid's free atoms are in each method, in Gaussians, with rev-vdW-DF2's vibrations. The atoms condense by their elements' measured enthalpies of sublimation (CRC Handbook, 2000), and a compound forms from its elements in rev-vdW-DF2. It has no spin–orbit coupling, whose lowering of a heavy atom would put deposition further downhill. No rate or simulation uses it. Against the tabulated enthalpies of 12 reductions of gaseous halides and oxides by H₂, the mean absolute error was 0.46 eV (20% of the mean size) in ωB97M-V, 0.55 (23%) in ωB97M(2) and 0.35 (15%) in CCSD(T). So ωB97M-V missed our pass mark (0.5 eV and 15%). On the 26 reactions by which the slabs' methods were checked, the mean absolute error was 0.72 eV (21% of the mean size) in ωB97M-V, 0.85 (25%) in ωB97M(2) and 0.32 (9.4%) in CCSD(T). On the 3 that burn ligands, the mean absolute error was 1.68 eV (2.7% of the mean size) in ωB97M-V, 1.68 (2.7%) in ωB97M(2) and 0.32 (2.1%) in CCSD(T) (on the 1 that gave a value). No scored case had Rh or Ir. The double hybrid ωB97M(2) can break down on Ni and Co complexes: it gives 4.0 eV for Ni(CO)4 → Ni + 4 CO, over twice CCSD(T)'s 1.9. No scored case had Co.", "enthalpy_at_25_°C_eV": {"CCSD(T)": 20.66, "ωB97M-V": 20.49, "ωB97M(2)": 23.46}}}, "doses": [{"dose": "Ni(CH2CHCH2)2", "sum": "2 Ni(CH2CHCH2)2(g) + 3 Al* → Ni2Al3(s) + 6 C2H2(g) + 4 H2(g)", "steps": [{"step": "Ni(CH2CHCH2)2(g) → Ni(CH2CHCH2)2*", "times": "2", "rev-vdW-DF2": [-0.97, 0.0, 3.8, 3.8, 3.8], "r²SCAN+rVV10": [-1.1, 0.0, 3.8, 3.8, 3.8], "optB88-vdW": [-0.99, 0.0, 3.8, 3.8, 3.8], "RPBE": [0.56, 0.56, -7.2, -6.0, -5.2]}, {"step": "Ni(CH2CHCH2)2* → Ni(CH2CHCH2)* + CH2CHCH2*", "times": "2", "rev-vdW-DF2": [-0.45, 0.13, 11.9, 12.2, 12.5], "r²SCAN+rVV10": [-0.48, 0.22, 10.9, 11.4, 11.7], "optB88-vdW": [-0.46, 0.04, 12.9, 13.0, 13.1], "RPBE": [-0.67, 0.0, 13.0, 13.1, 13.1], "bonds_at_the_saddle": "Ni–C 2.50 Å", "log10_prefactor": 13.3}, {"step": "Ni(CH2CHCH2)* → Ni(CH2CHCH)* + H*", "times": "2", "rev-vdW-DF2": [0.55, 1.24, 0.4, 2.4, 3.9], "r²SCAN+rVV10": [0.41, 1.19, 1.0, 2.9, 4.3], "optB88-vdW": [0.65, 1.39, -1.2, 1.1, 2.7], "RPBE": [0.95, 1.52, -2.5, 0.0, 1.8], "bonds_at_the_saddle": "C–H 1.62 Å", "log10_prefactor": 13.3}, {"step": "Ni(CH2CHCH)* → Ni* + CH2CHCH*", "times": "2", "rev-vdW-DF2": [0.49, 0.89, 3.6, 5.3, 6.4], "r²SCAN+rVV10": [0.56, 1.04, 2.0, 3.9, 5.3], "optB88-vdW": [0.48, 0.83, 4.2, 5.7, 6.8], "RPBE": [0.56, 0.87, 3.8, 5.4, 6.5], "bonds_at_the_saddle": "Ni–C 2.42 Å", "log10_prefactor": 13.1}, {"step": "CH2CHCH2* → CH2CHCH* + H*", "times": "2", "rev-vdW-DF2": [0.18, 0.87, 4.7, 6.0, 7.0], "r²SCAN+rVV10": [0.0, 0.78, 5.6, 6.8, 7.7], "optB88-vdW": [0.27, 0.97, 3.6, 5.2, 6.2], "RPBE": [0.43, 1.09, 2.3, 4.1, 5.3], "bonds_at_the_saddle": "C–H 1.79 Å", "log10_prefactor": 13.7}, {"step": "CH2CHCH* → CHCHCH* + H*", "times": "4", "rev-vdW-DF2": [0.04, 0.65, 7.4, 8.4, 9.1], "r²SCAN+rVV10": [-0.08, 0.66, 7.2, 8.3, 9.1], "optB88-vdW": [0.07, 0.68, 7.1, 8.2, 9.0], "RPBE": [0.17, 0.71, 6.7, 7.9, 8.7], "bonds_at_the_saddle": "C–H 1.83 Å", "log10_prefactor": 14.1}, {"step": "CHCHCH* → C2H2* + CH*", "times": "4", "rev-vdW-DF2": [0.06, 0.96, 3.2, 4.9, 6.1], "r²SCAN+rVV10": [0.0, 0.92, 3.6, 5.3, 6.4], "optB88-vdW": [0.09, 1.05, 2.2, 4.1, 5.4], "RPBE": [0.0, 0.91, 3.8, 5.4, 6.5], "bonds_at_the_saddle": "C–C 1.90 Å", "log10_prefactor": 13.4}, {"step": "2 CH* → C2H2*", "times": "2", "rev-vdW-DF2": [-0.52, 0.97, 2.6, 4.4, 5.7], "r²SCAN+rVV10": [-0.52, 1.05, 1.7, 3.7, 5.1], "optB88-vdW": [-0.5, 0.96, 2.7, 4.5, 5.8], "RPBE": [-0.55, 0.98, 2.5, 4.3, 5.6], "bonds_at_the_saddle": "C–C 2.20 Å", "log10_prefactor": 13.0}, {"step": "C2H2* → C2H2(g)", "times": "6", "rev-vdW-DF2": [2.15, 2.15, -5.3, -1.4, 1.3], "r²SCAN+rVV10": [2.46, 2.46, -8.5, -4.1, -1.0], "optB88-vdW": [2.06, 2.06, -4.3, -0.6, 2.0], "RPBE": [1.46, 1.46, 2.0, 4.6, 6.5], "log10_prefactor": 17.5}, {"step": "2 H* → H2*", "times": "4", "note": "Its top is the highest of several saddles.", "rev-vdW-DF2": [0.57, 0.78, 5.4, 6.9, 7.9], "r²SCAN+rVV10": [0.86, 0.87, 4.4, 6.1, 7.3], "optB88-vdW": [0.44, 0.78, 5.5, 7.0, 8.0], "RPBE": [0.36, 0.74, 5.8, 7.3, 8.3], "bonds_at_the_saddle": "H–H 1.26 Å", "log10_prefactor": 13.8}, {"step": "H2* → H2(g)", "times": "4", "rev-vdW-DF2": [0.04, 0.04, 11.8, 11.7, 11.6], "r²SCAN+rVV10": [0.04, 0.04, 11.8, 11.7, 11.6], "optB88-vdW": [0.05, 0.05, 11.6, 11.6, 11.5], "RPBE": [-0.01, 0.0, 12.3, 12.1, 11.9], "log10_prefactor": 12.0}, {"step": "Ni* → Ni(s)", "times": "2", "reaction_energy_eV": {"rev-vdW-DF2": -0.96, "r²SCAN+rVV10": -1.2, "optB88-vdW": -0.92, "RPBE": -0.87}}, {"step": "1/3 Ni(s) + Al* → 1/3 NiAl3(s)", "times": "6", "reaction_energy_eV": {"rev-vdW-DF2": -0.74, "r²SCAN+rVV10": -0.82, "optB88-vdW": -0.7, "RPBE": -0.86}}, {"step": "2/3 NiAl3(s) → 1/3 Ni2Al3(s) + Al*", "times": "3", "reaction_energy_eV": {"rev-vdW-DF2": 0.25, "r²SCAN+rVV10": 0.31, "optB88-vdW": 0.19, "RPBE": 0.4}}]}, {"dose": "Al(CH3)2Cl", "sum": "6 Al(CH3)2Cl(g) → 3 Al(CH3)Cl2(g) + 3 Al* + 9/2 C2H2(g) + 9 H2(g)", "steps": [{"step": "Al(CH3)2Cl(g) → Al(CH3)2Cl*", "times": "6", "rev-vdW-DF2": [-1.16, 0.0, 4.7, 4.9, 4.8], "r²SCAN+rVV10": [-1.28, 0.0, 4.0, 4.8, 4.8], "optB88-vdW": [-1.21, 0.0, 4.5, 4.9, 4.8], "RPBE": [-0.26, 0.0, 2.6, 2.4, 2.2]}, {"step": "Al(CH3)2Cl* → Al(CH3)Cl* + CH3*", "times": "6", "rev-vdW-DF2": [0.03, 0.27, 9.7, 10.2, 10.6], "r²SCAN+rVV10": [-0.17, 0.26, 9.8, 10.3, 10.6], "optB88-vdW": [0.18, 0.29, 9.5, 10.0, 10.4], "RPBE": [0.16, 0.32, 9.2, 9.8, 10.2], "bonds_at_the_saddle": "Al–C 2.88 Å", "log10_prefactor": 12.6}, {"step": "Al(CH3)Cl* → AlCl* + CH3*", "times": "3", "rev-vdW-DF2": [0.58, 0.76, 4.1, 5.5, 6.4], "r²SCAN+rVV10": [0.43, 0.73, 4.4, 5.7, 6.7], "optB88-vdW": [0.68, 0.78, 3.9, 5.3, 6.3], "RPBE": [0.68, 0.86, 3.1, 4.7, 5.8], "bonds_at_the_saddle": "Al–C 2.99 Å", "log10_prefactor": 12.2}, {"step": "AlCl* → Al* + Cl*", "times": "3", "rev-vdW-DF2": [1.08, 1.11, 0.6, 2.6, 4.1], "r²SCAN+rVV10": [1.2, 1.29, -1.3, 1.1, 2.7], "optB88-vdW": [1.1, 1.12, 0.4, 2.5, 4.0], "RPBE": [1.43, 1.47, -3.2, -0.5, 1.4], "bonds_at_the_saddle": "Al–Cl 3.38 Å", "log10_prefactor": 12.4}, {"step": "Al(CH3)Cl* + Cl* → Al(CH3)Cl2*", "times": "3", "rev-vdW-DF2": [-0.27, 0.1, 11.2, 11.4, 11.6], "r²SCAN+rVV10": [-0.16, 0.18, 10.4, 10.8, 11.0], "optB88-vdW": [-0.36, 0.08, 11.4, 11.6, 11.7], "RPBE": [-0.37, 0.14, 10.8, 11.0, 11.2], "bonds_at_the_saddle": "Al–Cl 2.62 Å", "log10_prefactor": 12.3}, {"step": "Al(CH3)Cl2* → Al(CH3)Cl2(g)", "times": "3", "rev-vdW-DF2": [1.54, 1.54, 1.4, 4.1, 6.0], "r²SCAN+rVV10": [1.68, 1.68, -0.1, 2.9, 4.9], "optB88-vdW": [1.58, 1.58, 1.0, 3.7, 5.6], "RPBE": [0.63, 0.63, 11.2, 12.1, 12.8], "log10_prefactor": 17.6}, {"step": "CH3* → CH2* + H*", "times": "9", "rev-vdW-DF2": [0.4, 0.87, 5.1, 6.5, 7.5], "r²SCAN+rVV10": [0.36, 0.89, 5.0, 6.4, 7.5], "optB88-vdW": [0.43, 0.92, 4.6, 6.1, 7.2], "RPBE": [0.53, 0.96, 4.2, 5.8, 6.9], "bonds_at_the_saddle": "C–H 1.88 Å", "log10_prefactor": 14.2}, {"step": "CH2* → CH* + H*", "times": "9", "rev-vdW-DF2": [-0.35, 0.29, 10.6, 11.1, 11.4], "r²SCAN+rVV10": [-0.42, 0.27, 10.8, 11.2, 11.5], "optB88-vdW": [-0.31, 0.34, 10.1, 10.6, 11.0], "RPBE": [-0.32, 0.3, 10.5, 11.0, 11.3], "bonds_at_the_saddle": "C–H 1.61 Å", "log10_prefactor": 13.6}, {"step": "2 CH* → C2H2*", "times": "9/2", "values": "as above"}, {"step": "C2H2* → C2H2(g)", "times": "9/2", "values": "as above"}, {"step": "2 H* → H2*", "times": "9", "values": "as above"}, {"step": "H2* → H2(g)", "times": "9", "values": "as above"}]}]}, "competing_reactions": {"fastest_steps_of_each_reactant_and_ligand": {"Ni(CH2CHCH2)2*": [{"step": "Ni(CH2CHCH2)2* → Ni(CH2CHCH2)* + CH2CHCH2*", "values": "as above"}, {"step": "Ni(CH2CHCH2)2* → Ni(CH2CHCH2)2(g)", "rev-vdW-DF2": [0.97, 0.97, 7.8, 9.5, 10.7], "r²SCAN+rVV10": [1.1, 1.1, 6.4, 8.3, 9.7], "optB88-vdW": [0.99, 0.99, 7.5, 9.3, 10.5], "RPBE": [-0.56, 0.0, 13.0, 13.1, 13.1], "log10_prefactor": 18.0}, {"step": "Ni(CH2CHCH2)2* → Ni(CH2CHCH2)(CH2CHCH)* + H*", "rev-vdW-DF2": [-0.47, 0.64, 7.4, 8.4, 9.1], "r²SCAN+rVV10": [-0.69, 0.57, 8.2, 9.1, 9.7], "optB88-vdW": [-0.31, 0.77, 6.0, 7.3, 8.2], "RPBE": [-0.46, 0.75, 6.3, 7.5, 8.4], "bonds_at_the_saddle": "C–H 1.79 Å", "log10_prefactor": 14.1}], "Al(CH3)2Cl*": [{"step": "Al(CH3)2Cl* → Al(CH3)2* + Cl*", "rev-vdW-DF2": [0.18, 0.21, 10.9, 11.3, 11.5], "r²SCAN+rVV10": [0.05, 0.13, 11.8, 12.0, 12.1], "optB88-vdW": [0.27, 0.27, 10.3, 10.8, 11.1], "RPBE": [0.25, 0.31, 9.8, 10.4, 10.8], "bonds_at_the_saddle": "Al–Cl 3.52 Å", "log10_prefactor": 13.1}, {"step": "Al(CH3)2Cl* → Al(CH3)Cl* + CH3*", "values": "as above"}, {"step": "Al(CH3)2Cl* → Al(CH3)2Cl(g)", "rev-vdW-DF2": [1.16, 1.16, 5.7, 7.7, 9.0], "r²SCAN+rVV10": [1.28, 1.28, 4.4, 6.6, 8.1], "optB88-vdW": [1.21, 1.21, 5.1, 7.2, 8.6], "RPBE": [0.26, 0.26, 13.0, 13.1, 13.1], "log10_prefactor": 17.9}], "H2*": [{"step": "H2* → H2(g)", "values": "as above"}, {"step": "H2* → 2 H*", "note": "Its top is the highest of several saddles.", "rev-vdW-DF2": [-0.57, 0.21, 8.8, 9.0, 9.2], "r²SCAN+rVV10": [-0.86, 0.01, 10.9, 10.8, 10.7], "optB88-vdW": [-0.44, 0.33, 7.5, 8.0, 8.3], "RPBE": [-0.36, 0.38, 6.9, 7.5, 7.9], "bonds_at_the_saddle": "H–H 1.26 Å", "log10_prefactor": 10.9}], "CH2CHCH2*": [{"step": "CH2CHCH2* → CH2CHCH* + H*", "values": "as above"}], "CH3*": [{"step": "CH3* → CH2* + H*", "values": "as above"}, {"step": "CH3* → CH3(g)", "rev-vdW-DF2": [1.69, 1.69, -0.5, 2.4, 4.4], "r²SCAN+rVV10": [1.69, 1.69, -0.6, 2.4, 4.4], "optB88-vdW": [1.59, 1.59, 0.5, 3.3, 5.2], "RPBE": [1.12, 1.12, 5.5, 7.4, 8.7], "log10_prefactor": 17.2}]}, "the_precursor_alone": {"about": "One dose and purge of the precursor on the clean face at 400 °C, in rev-vdW-DF2's simulation.", "gases_given_off_less_taken_up_per_nm2": {"H2(g)": 7.5, "Ni(CH2CHCH2)2(g)": -1.6, "C2H2(g)": 0.59, "CH3CHCH2(g)": 0.017}, "left_on_each_nm2": {"C2*": 4.3}, "one_of_its_routes": "3/2 NiAl(s) + Ni(CH2CHCH2)2(g) → 1/2 Ni5Al3(s) + 3 C2H2(g) + 2 H2(g)", "steps": [{"step": "Ni(CH2CHCH2)2(g) → Ni(CH2CHCH2)2*", "values": "as above"}, {"step": "Ni(CH2CHCH2)2* → Ni(CH2CHCH2)* + CH2CHCH2*", "values": "as above"}, {"step": "Ni(CH2CHCH2)* → Ni(CH2CHCH)* + H*", "values": "as above"}, {"step": "Ni(CH2CHCH)* → Ni* + CH2CHCH*", "values": "as above"}, {"step": "CH2CHCH2* → CH2CHCH* + H*", "values": "as above"}, {"step": "CH2CHCH* → CHCHCH* + H*", "times": "2", "values": "as above"}, {"step": "CHCHCH* → C2H2* + CH*", "times": "2", "values": "as above"}, {"step": "2 CH* → C2H2*", "values": "as above"}, {"step": "C2H2* → C2H2(g)", "times": "3", "values": "as above"}, {"step": "2 H* → H2*", "times": "2", "values": "as above"}, {"step": "H2* → H2(g)", "times": "2", "values": "as above"}, {"step": "Ni* → Ni(s)", "values": "as above"}, {"step": "5/2 NiAl(s) → 1/2 Ni5Al3(s) + Al*", "times": "3/5", "reaction_energy_eV": {"rev-vdW-DF2": 1.19, "r²SCAN+rVV10": 1.42, "optB88-vdW": 1.12, "RPBE": 1.33}}, {"step": "2/3 Ni(s) + Al* → 1/3 Ni2Al3(s)", "times": "3/2", "reaction_energy_eV": {"rev-vdW-DF2": -1.22, "r²SCAN+rVV10": -1.33, "optB88-vdW": -1.2, "RPBE": -1.33}}, {"step": "5/9 Ni2Al3(s) → 2/9 Ni5Al3(s) + Al*", "times": "9/10", "reaction_energy_eV": {"rev-vdW-DF2": 0.91, "r²SCAN+rVV10": 1.05, "optB88-vdW": 0.9, "RPBE": 1.02}}]}, "by_thermodynamics": {"about": "Each reactant's most favourable overall reaction by itself or with the film, whatever its rate, among the calculated solids and this network's gases, by rev-vdW-DF2's free energy at 300 °C.", "Ni(CH2CHCH2)2": {"reaction": "3/2 NiAl(s) + Ni(CH2CHCH2)2(g) → 1/2 Ni5Al3(s) + 7/2 C(s) + 5/2 CH4(g)", "electronic energy, and free energy at 200, 300 and 400 °C with each gas at 1 bar, in eV": {"rev-vdW-DF2": [-4.17, -4.91, -5.05, -5.19], "r²SCAN+rVV10": [-4.21, -4.95, -5.09, -5.23], "optB88-vdW": [-4.21, -4.95, -5.1, -5.23], "RPBE": [-3.55, -4.29, -4.43, -4.57]}, "agreement": "The functionals agree on the sign at 300 °C, where they differ by up to 0.67 eV, or 14% of its mean size."}, "Al(CH3)2Cl": {"reaction": "4/3 NiAl(s) + Al(CH3)2Cl(g) → 2/3 Ni2Al3(s) + 1/3 AlCl3(s) + 1/2 C(s) + 3/2 CH4(g)", "electronic energy, and free energy at 200, 300 and 400 °C with each gas at 1 bar, in eV": {"rev-vdW-DF2": [-1.4, -1.21, -1.17, -1.13], "r²SCAN+rVV10": [-1.47, -1.28, -1.24, -1.2], "optB88-vdW": [-1.41, -1.22, -1.18, -1.15], "RPBE": [-0.9, -0.7, -0.67, -0.63]}, "agreement": "The functionals agree on the sign at 300 °C, where they differ by up to 0.57 eV, or 54% of its mean size."}, "H2": "none"}, "decomposition_in_the_gas": {"method": "Single points in Gaussian bases in our DFT code, on PBE0-D3(BJ) structures, for the single steps that a search with the learned potential OrbMol-v2 found likeliest. Saddles have transition-state theory's rates, and bonds that break without one a ceiling, from rejoining at every collision. The rates are for 10 Pa of the vapour in 100 Pa of N2, and are forward ones alone, so less is lost where the products rejoin. Surfaces, chains and routes of several steps aren't counted, and can be far faster. Against 5 measured rates of silanes' and aluminium alkyls' eliminations at high pressure, the rates were off by a mean factor of 18.1 in ωB97M-V, 19.8 in PBE0-D3(BJ) and 86.0 in r²SCAN-D4. As free-energy barriers, in ωB97M-V, 8 differences between them of over 0.2 eV (0.68 on average) were 29% off, and 100% had the right sign. So ωB97M-V missed our pass mark (tenfold, with differences under 50% off and 85% right in sign). No transition metal's rate was checked, nor the slowing at low pressure. These rates aren't in the simulation.", "Ni(CH2CHCH2)2": {"fastest_at_400_°C": "Ni(CH2CHCH2)2 → Ni + CH2CHCH2CH2CHCH2", "doubts": ["Some of these results are doubtful; see the notes after them."], "log10 of a ceiling on the calculated channels' forward rate per second at 200, 300 and 400 °C": {"ωB97M-V": [-9.1, -4.5, -1.2], "PBE0-D3(BJ)": [-11.0, -6.0, -2.5], "r²SCAN-D4": [-18.6, -11.8, -7.0], "ωB97M(2)": [-25.7, -17.7, -12.1], "CCSD(T)": [-18.4, -12.1, -7.7]}, "notes_on_the_results": {"doubts": ["The fastest channel, Ni(CH2CHCH2)2 → Ni + CH2CHCH2CH2CHCH2, needs a change of spin, so its real rate may be lower by many powers of ten.", "ωB97M-V's energy of Ni(CH2CHCH2)2 → Ni + CH2CHCH2CH2CHCH2 is 84 kJ/mol below CCSD(T)'s 334 (both electronic), so the main value is unsure.", "The energy of Ni(CH2CHCH2)2 → Ni + CH2CHCH2CH2CHCH2 by ωB97M(2) lies 66 kJ/mol outside the other functionals' 250 to 357 (all electronic). Either side may be wrong."]}}, "Al(CH3)2Cl": {"fastest_at_400_°C": "Al(CH3)2Cl → Al(CH3)Cl + CH3", "doubts": ["Some of these results are doubtful; see the notes after them."], "log10 of a ceiling on the calculated channels' forward rate per second at 200, 300 and 400 °C": {"ωB97M-V": [-21.8, -14.8, -9.9], "PBE0-D3(BJ)": [-19.4, -12.7, -8.2], "r²SCAN-D4": [-18.0, -11.5, -7.2], "ωB97M(2)": [-21.3, -14.4, -9.6], "CCSD(T)": [-20.6, -13.8, -9.1]}, "notes_on_the_results": {"doubts": ["The splitting of Al2(CH3)4Cl2 isn't counted as decomposition. In ωB97M-V, 0.942% of the formula units in 10 Pa are single Al(CH3)2Cl at 100 °C, and 100% at 400 °C. The total lacks their reactions with each other, and the oligomers' own channels."]}}, "H2": {"fastest_at_400_°C": "H2 → 2 H", "log10 of a ceiling on the calculated channels' forward rate per second at 200, 300 and 400 °C": {"ωB97M-V": [-39.8, -31.6, -25.8], "PBE0-D3(BJ)": [-38.0, -30.1, -24.5], "r²SCAN-D4": [-39.4, -31.3, -25.6], "ωB97M(2)": [-39.8, -31.6, -25.8], "CCSD(T)": [-40.2, -31.9, -26.1]}}}}, "simulated_growth": {"about": "Simulated every 25 °C. Growth is the metal's atoms a nm² in the last cycle, and counts from 0.15. It's unlimited, as in chemical vapour deposition, if it's over 30 or if a dose of the precursor by itself still deposits over a quarter as much after 200 to 1,900 s of it, on the shared steps, which lack any traps or routes that this cycle's add. That deposit may then still be changing, by tenfold or more. What one reactant deposits otherwise is named at about that share, and etching is a net loss of the metal. Such rates assume an endless supply of gas. Self-limited growth needn't be saturated, since the cycle may clear the residues that stop a reactant by itself. A window is where growth is self-limited, the metal's share of the deposit is within 9 at.% of the film's, the precursor doesn't go on depositing with its residues, and no foreign solid is named. One is named only if it's favoured at the end of every dose (in unlimited growth, of the precursor's), among the elements and the incomplete set of compounds, nearly all binary, that were calculated. The face also has to hold over one atom a nm² of each of its foreign elements, even if only in whole ligands, so a solid may be favoured within a window too. Of several, the one that gains most for each of its atoms is named, though another may be more stable. Where the cycles swing, and no solid passes that test in all of them, one that passes it in over half of them is named. All four functionals put every checked deposition from a halide, a carbonyl or RuO4 too far uphill, by about half of its enthalpy's mean size, so a lack of growth, or etching, may be false even where they agree.", "doubt": "Any metal from the precursor by itself grows at this compound face's rates, though it would soon cover the face, so such growth may be false. The precursor's carbon has no sink in the model's main runs, so any that stays shuts the face, and limits the growth by assumption. A lack of deposition by the precursor alone, or a window's upper end, is therefore no sign that it's stable. In the other limit, if its carbon can also become graphite with no barrier, which may be too easy, the precursor alone first goes on depositing at 150 °C in rev-vdW-DF2. Only bare C atoms and chains become graphite, so any other fragments can jam the face, and delay that by over 100 K. In rev-vdW-DF2 at 400 °C a dose converts or removes nearly all of the main solid in the one layer within reach, so with a deeper reach it might go on.", "rev-vdW-DF2": {"°C": [100, 150, 200, 250, 300, 350, 400], "Ni in a cycle": [0.1, 0.27, 0.87, 2.0, 2.0], "Al in a cycle": [0.073, 0.27, 0.9, 3.4, 4.2], "Ni from the precursor alone, with no sink for its carbon": [0.011, 0, 0.0064, 0.067, 0.32, 0, 0], "the same if its residues can form solids": [0.011, 0, 0.0069, 0.086, 0.51, 0.75, 0], "Ni from the precursor alone, if its residues can form solids, and its carbon graphite, with no barrier": [0.011, 0.25, 3.2, 39, 420, 3300, 17000], "C left in broken ligands by its first dose": [6.4, 7.8, 8.6, 8.6, 8.6, 8.6, 8.6], "at_100_°C_where_the_cycles_give_no_growth": {"left_on_each_nm2": {"Al(CH3)*": 5.9, "C2H2*": 0.59, "Al(CH3)Cl*": 0.19}, "most_limiting_step": "Ni(CH2CHCH2)* → Ni(CH2CHCH)* + H*, in the dose and purge of Al(CH3)2Cl. Its barrier on the bare face is 1.24 eV. Made ten times faster both ways, it raises the growth a few cycles later from 0.1 to 0.17, the most of 27 tried that pile up no residue. Over the last 20 of 200 more cycles the mean growth is 0.17 with that haste, and 0.1 without."}}, "r²SCAN+rVV10": {"outcomes": {"50 to 125 °C": "no growth of NiAl, with solid C favoured", "150 °C": "self-limited growth, off the film's composition, with solid C favoured", "175 to 275 °C": "self-limited growth, with solid C favoured", "300 to 325 °C": "self-limited growth, off the film's composition, with solid C favoured", "350 to 425 °C": "growth, off the film's composition, with solid C favoured; the co-reactant by itself, from the clean face, goes on depositing its own metal", "450 °C": "the cycles deposit an excess of the co-reactant's metal, off the film's composition, with solid C favoured; the co-reactant by itself, from the clean face, goes on depositing its own metal", "475 to 525 °C": "the cycles deposit an excess of the co-reactant's metal, off the film's composition, with solid C favoured", "550 to 650 °C": "the cycles deposit an excess of the co-reactant's metal, off the film's composition"}, "°C": [100, 150, 200, 250, 300, 350, 400], "Ni in a cycle": [0.02, 0.34, 1.5, 1.9], "Al in a cycle": [0, 0.22, 1.5, 2.2, 10], "Ni from the precursor alone, with no sink for its carbon": [0, 0, 0, 0, 0, 0, 0], "Ni from the precursor alone, if its residues can form solids, and its carbon graphite, with no barrier": [0, 0.27, 24, 280, 2400, 14000], "atoms from Al(CH3)2Cl alone, in one dose after a long exposure of the clean face": [0, 0, 0.0097, 0.013, 0.09, 1.2, 9.1], "C left in broken ligands by its first dose": [6.3, 6.8, 11, 8.6, 8.6, 8.6, 8.6], "at_125_°C_where_the_cycles_give_no_growth": {"left_on_each_nm2": {"Al(CH3)*": 6.4, "C2H2*": 2.4, "Ni(CH2CHCH2)*": 1.3, "CHC*": 0.1}, "most_limiting_step": "CH2CH* + H* → C2H4*, in the dose and purge of H2. Its barrier on the bare face is 0.75 eV. Made ten times faster both ways, it raises the growth a few cycles later from 0.13 to 0.24, the most of 31 tried that pile up no residue. Over the last 20 of 200 more cycles the mean growth is 0.25 with that haste, and 0.13 without."}}, "optB88-vdW": {"°C": [100, 150, 200, 250, 300, 350, 400], "Ni in a cycle": [0, 0.2, 0.28, 2.3, 5.2, 4.5], "Al in a cycle": [0, 0.21, 0.29, 2.7, 7.7, 6.7], "Ni from the precursor alone, with no sink for its carbon": [0, 0.024, 0.019, 0.051, 0.52, 0, 0], "the same if its residues can form solids": [0, 0.024, 0.019, 0.065, 0.99, 0], "Ni from the precursor alone, if its residues can form solids, and its carbon graphite, with no barrier": [0, 0.052, 1.5, 12, 110, 810, 3600], "C left in broken ligands by its first dose": [5.2, 5.1, 6.2, 8.5, 8.5, 8.6, 8.6], "at_125_°C_where_the_cycles_give_no_growth": {"left_on_each_nm2": {"Ni(CH2CHCH2)*": 3.6, "AlCl2*": 0.82, "Al(CH3)Cl*": 0.44, "C2H2*": 0.16}, "most_limiting_step": "Ni(CH2CHCH2)* → Ni(CH2CHCH)* + H*, in the dose and purge of Al(CH3)2Cl. Its barrier on the bare face is 1.39 eV. Made ten times faster both ways, it raises the growth a few cycles later from 0.043 to 0.17, the most of 29 tried that pile up no residue. Over the last 20 of 200 more cycles the mean growth is 0.15 with that haste, and 0.043 without."}}, "RPBE": {"outcomes": {"50 to 125 °C": "no growth of NiAl", "150 to 375 °C": "no growth of NiAl, with solid C favoured", "400 to 650 °C": "no growth of NiAl"}, "°C": [100, 150, 200, 250, 300, 350, 400], "Ni in a cycle": [0, 0, 0, 0, 0, 0, 0], "Al in a cycle": [0, 0, 0.0064, 0, 0, 0, 0], "Ni from the precursor alone, with no sink for its carbon": [0, 0, 0, 0, 0, 0, 0], "Ni from the precursor alone, if its residues can form solids, and its carbon graphite, with no barrier": [0, 0, 0, 0, 0, 0, 0], "still_changing_in_the_last_cycle": "225 °C", "C left in broken ligands by its first dose": [0, 0, 0, 0, 0, 0, 0], "at_400_°C_where_the_cycles_give_no_growth": {"left_on_each_nm2": {"Al*": 6.6, "Al(CH3)*": 0.98}, "most_limiting_step": "Ni(CH2CHCH2)2* → Ni(CH2CHCH2)* + CH2CHCH2*, in the dose and purge of Ni(CH2CHCH2)2. Its barrier on the bare face is 0.00 eV. Made ten times faster both ways, it raises the growth a few cycles later from 9.8e-05 to 0.00018, the most of 42 tried that pile up no residue. Over the last 20 of 200 more cycles the mean growth is 0.00018 with that haste, and 9.8e-05 without."}}, "rev-vdW-DF2, if every adsorbate crowds every other": {"50 to 150 °C": "no growth of NiAl, with solid C favoured", "175 °C": "self-limited growth, off the film's composition, with solid C favoured", "200 to 275 °C": "unlimited growth, with solid C favoured", "300 °C": "unlimited growth, with solid C favoured; a dose converts or removes nearly all of the main solid within reach, so the amounts may depend on that assumed depth", "325 to 400 °C": "unlimited growth, with solid C favoured", "425 °C": "unlimited growth, off the film's composition, with solid C favoured", "450 to 550 °C": "unlimited growth, off the film's composition, with solid C favoured; the precursor by itself deposits more if its residues can form Ni3C (which is unstable to its elements at 300 °C, and so stands for an impure film)", "575 to 600 °C": "unlimited growth, off the film's composition, with solid C favoured; a dose converts or removes nearly all of the main solid within reach, so the amounts may depend on that assumed depth; the precursor by itself deposits more if its residues can form Ni3C (which is unstable to its elements at 300 °C, and so stands for an impure film)", "625 to 650 °C": "unlimited growth, with solid C favoured; a dose converts or removes nearly all of the main solid within reach, so the amounts may depend on that assumed depth; the precursor by itself deposits more if its residues can form Ni3C (which is unstable to its elements at 300 °C, and so stands for an impure film)"}, "rev-vdW-DF2, if a metal atom can join or leave the film with one halogen, as at a kink": {"50 to 100 °C": "no growth of NiAl, with solid C favoured", "125 to 225 °C": "self-limited growth, with solid C favoured", "250 to 300 °C": "self-limited growth, off the film's composition, with solid C favoured", "325 to 350 °C": "self-limited growth, off the film's composition, with solid C favoured; the precursor by itself deposits more if its residues can form Ni3C (which is unstable to its elements at 300 °C, and so stands for an impure film)", "375 °C": "self-limited growth, off the film's composition, with solid C favoured", "400 to 425 °C": "self-limited growth, off the film's composition, with solid C favoured; a dose converts or removes nearly all of the main solid within reach, so the amounts may depend on that assumed depth", "450 to 650 °C": "self-limited growth, off the film's composition; a dose converts or removes nearly all of the main solid within reach, so the amounts may depend on that assumed depth"}}, "one_simulated_cycle": {"about": "Only the largest amounts are given.", "doses": [{"dose": "Ni(CH2CHCH2)2", "gases_given_off_less_taken_up": {"H2(g)": 7.4, "Ni(CH2CHCH2)2(g)": -1.9, "C2H2(g)": 1.8, "CH3CHCH2(g)": 0.038, "Al(CH2CHCH2)(CH3)2(g)": 0.024, "Al(CH3)2Cl(g)": 0.02, "Al(CH3)3(g)": 0.0087}, "left_after_its_purge": {"Al*": 11, "Al(CH3)*": 6.2, "C2*": 4.3, "Al(CH2CHCH2)*": 0.076}, "change_in_solids": {"Ni2Al3(s)": 0.8, "NiAl3(s)": -0.45, "Ni3Al4(s)": 0.23, "NiAl(s)": 0.064, "Al(s)": -0.022}}, {"dose": "Al(CH3)2Cl", "gases_given_off_less_taken_up": {"Al(CH3)2Cl(g)": -70, "Al(CH3)Cl2(g)": 35, "Al(CH3)3(g)": 32, "H2(g)": 9.7, "C2H2(g)": 5.0, "AlH(CH3)2(g)": 0.48, "AlCl3(g)": 0.16}, "left_after_its_purge": {"Al*": 13, "Al(CH3)*": 6.8, "C2*": 4.3}, "change_in_solids": {"NiAl3(s)": 0.45, "Ni3Al4(s)": -0.2, "Ni2Al3(s)": 0.11, "NiAl(s)": -0.062, "Al(s)": 0.025}}, {"dose": "H2", "gases_given_off_less_taken_up": {"H2(g)": -7.6, "CH4(g)": 0.31, "C2H2(g)": 0.19, "CH3CHCH2(g)": 0.17, "AlH(CH3)2(g)": 0.16, "C2H6(g)": 0.017}, "left_after_its_purge": {"Al*": 13, "Al(CH3)*": 6.4, "C2*": 0.49, "C*": 0.12}, "change_in_solids": {"NiAl3(s)": 0.15, "Ni2Al3(s)": -0.072}}]}, "simulated_window_up_to_400_°C": {"rev-vdW-DF2": "none", "r²SCAN+rVV10": "none", "optB88-vdW": "none", "RPBE": "none", "agreement": "No functional has one.", "rev-vdW-DF2, if every adsorbate crowds every other": "none", "rev-vdW-DF2, if a metal atom can join or leave the film with one halogen, as at a kink": "none", "self-limited growth, without the window's other conditions": {"rev-vdW-DF2": "125 to 400 °C", "r²SCAN+rVV10": "150 to 325 °C", "optB88-vdW": "150 to 400 °C", "RPBE": "none"}}}